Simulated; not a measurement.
{"formula": "Ag4Zn5", "space_group": "I4/mmm", "property": "relaxed structure and formation energy", "method": {"name": "r²SCAN", "program": "dft", "known_error": "On alloys and other crystals with few anions or none in our tests, it missed measured formation enthalpies by 0.05 eV per atom and volumes by 1.5% on average. Its competing phases and elements may have used one too. Put on one zero, their energies agreed within 0.13 meV per atom in nine of ten, but about one magnetic run in fifty ended in another state."}, "notes": ["A learned potential took the relaxation's first steps, and DFT finished it. No distortion of lower symmetry was looked for, except any that an order of spins or orbitals brings, so the crystal may be unstable against one.", "The hull is built from a list of measured and predicted phases of these elements, in the same method. Most of those were relaxed by a learned potential and then loosely by DFT, which in a few left the potential's cell as it was.", "In our tests the cohesive energies of 22 transition metals missed by 0.4 eV per atom on average, and a compound carries its elements' errors in proportion.", "The states at the Fermi level are averaged over about 0.1 eV.", "A label such as Zn1 counts that element's sites, in the structure's order.", "The formation energy is relative to fcc Ag and hcp Zn.", "Our list of phases has no other structure of this formula, so none was compared."], "values": {"formation_energy_eV_per_atom": -0.025, "energy_above_hull_meV_per_atom": 26, "cohesive_energy_eV_per_atom": 2.12, "band_gap_eV": 0.0, "states_at_fermi_level_per_eV_per_atom": 0.24, "unenhanced_sommerfeld_coefficient_mJ_per_K2_per_mol_of_atoms": 0.58, "density_g_per_cm3": 9.07, "volume_Å3_per_atom": 15.42, "magnetic_order": "none", "dimensions_of_bonding": 3, "is_polar": false, "nearest_neighbours_Å": {"Ag–Zn": 2.67, "Zn–Zn": 2.71}, "neighbours": {"Ag": "7 Zn (1 at 2.67, 4 at 2.76 and 2 at 2.79 Å) and 5 Ag (4 at 2.91 and 1 at 2.95 Å) [cuboctahedron]", "Zn1": "4 Ag at 2.67 Å and 8 Zn at 2.79 Å [cuboctahedron]", "Zn2": "6 Zn (2 at 2.71, 2 at 2.79 and 2 at 2.86 Å) and 6 Ag (4 at 2.76 and 2 at 2.79 Å) [cuboctahedron]"}, "lowest_mixture_of_other_formulas": [{"formula": "Ag6Zn7", "space_group": "R-3m", "share_of_atoms": 0.867, "formation_energy_eV_per_atom": -0.052, "structure_is_from": "Alexandria"}, {"formula": "AgZn2", "space_group": "Fd-3m", "share_of_atoms": 0.133, "formation_energy_eV_per_atom": -0.048, "structure_is_by_analogy": true}], "energy_above_that_mixture_meV_per_atom": 26}, "structure": {"cell": {"a": 8.286, "c": 4.043}, "sites": [["Ag", "8i", 0.3218, 0, 0], ["Zn", "2a", 0, 0, 0], ["Zn", "8h", 0.3362, 0.3362, 0]], "relaxed_in": "r²SCAN", "before_relaxation": {"source": "a calculated one from the Alexandria database", "space_group": "I4/mmm", "cell": {"a": 8.424, "c": 4.085}, "sites": [["Ag", "8i", 0.3218, 0, 0], ["Zn", "2a", 0, 0, 0], ["Zn", "8h", 0.3363, 0.3363, 0]]}}, "notes_on_the_results": {"notes": ["The relaxed crystal is itself among the listed phases, one from Alexandria.", "No lower state came from starting with parallel spins."]}, "run_times": {"relaxation_and_ground_state": ["The learned potential PET-MAD, first guess at the structure, which DFT may not use (9 atoms): 17 s on 4 vCPUs (AMD EPYC).", "r²SCAN single point, 5 runs (9 atoms): from 10 s (81 k-points, spin-polarised) to 15 s (320 k-points, spin-polarised, light settings) on 4 vCPUs (AMD EPYC), summing to 66 s.", "r²SCAN relaxation (9 atoms, 320 k-points, 5 steps): 15 s on 4 vCPUs (AMD EPYC).", "r²SCAN relaxation (9 atoms, 648 k-points, 4 steps): 10 s on 16 vCPUs (AMD EPYC).", "r²SCAN single point with band energies (9 atoms, 320 k-points, bands at 150 k-points): 20 s on 4 vCPUs (AMD EPYC).", "Together these used 11 vCPU-minutes."]}}